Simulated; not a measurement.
{"material": "amorphous Al₀.₅Si₀.₅O₁.₂₇N₀.₃₂ on monolayer MoSe₂", "family": "amorphous insulators on monolayer channels", "design": {"channel": "MoSe2", "host": "Si", "guest": "Al", "share": 0.5, "nitrogen": 0.2}, "what": "one periodic stack of amorphous Al₀.₅Si₀.₅O₁.₂₇N₀.₃₂ and monolayer MoSe₂, with two interfaces", "formula": "Al28Mo12H8N18O75Se24Si28", "method": "A stack is periodic, with one perfect trigonal prismatic sheet of 12 formula units between the two faces of a film of the insulator. The film was melted and quenched alone by the learned potential PET-MAD, with every mass set to 25 u, and four hydrogens on each face, which extra anions balance (two H₂O in an oxide). Restraints kept it within 21 Å, the anions apart, and each hydrogen on an anion near its face. That potential, with D3's dispersion, laid the sheet on the film and set the stack's height. Then r²SCAN+rVV10 relaxed its atoms for up to about eight steps at Γ, and r²SCAN at one other k-point lined up the sheet and the film's middle by the potentials at their atoms. The insulator's edges are medians over 6 cells of the glass alone, which PET-MAD quenched and r²SCAN relaxed. They are from PBE0 with 1/ε∞ of exact exchange, in one snapshot of PET-MAD's zero-point and 300 K vibrations. The sheet is cut from the 2H crystal, as r²SCAN+rVV10 relaxes that. Its edges are the free sheet's in HSE06, each moved as spin–orbit coupling moves r²SCAN's. The code is our DFT code, but for the crystal, the spin–orbit shifts and the glass's ε∞, which are VASP's.", "check_against_measurements": {"summary": "This method failed its check, against 20 barriers for holes by photoemission on MoS₂ and WS₂ of one or more layers. A change of insulator was 1.31 eV off (root mean square), where 0.5 was allowed and predicting no change gives 1.28. The values were 1.0 eV off, and the worst, one each of TiO₂ and ZnO, 2.5 eV. Three changes of channel on silica were 0.95 eV off, against 0.57. Six conduction edges by internal photoemission were from 0.4 eV too low to 1.4 eV too high. These figures are from before hydrogen was tethered to the anions in the melt. The channel's gap, which the barrier for electrons subtracts, is unchecked, as are the density, the permittivity and the bonds.", "properties": {}}, "caveats": ["The barriers rest on the dipoles of the film's faces, which the potential and the assumed amount of hydrogen set, and the standard errors leave that out. The potential feels no long-range field, and nothing keeps a film unpolarised. So a stack's barriers are for the film's middle, between faces whose own can differ by 2 eV. An insulator that is grown on a sheet may meet it quite differently, and its screening of the sheet's gap isn't included.", "A stack has a gap if r²SCAN gives it over 0.3 eV at its one k-point. The others are averaged in, and the mean is unsound if they are the majority.", "By our own rule, a cell is partly crystallised if its cations' strongest Bragg peak is over half a perfect crystal's. Glassy ones have 0.15 to 0.4 of it, and some lie between.", "The hybrid's gaps of these glasses can miss those of real films by about 2 eV either way. Silica's is 9.9 eV against a measured 8.9 (Afanas'ev and Stesmans, 2000).", "The quick quench leaves defects in some films, such as molecules of water, or silicon with under four anions."], "this_stack": {"electron_barrier_ev": 2.174, "hole_barrier_ev": 2.916, "r2scan_gap_at_one_k_point_ev": 1.99}, "mean_of_all_stacks": {"electron_barrier_ev": 1.979, "hole_barrier_ev": 3.114, "percent_with_a_gap": 93.75}, "partly_crystallised": false, "strongest_bragg_peak_of_the_cations": 0.216, "closest_pair_across_without_hydrogen": {"atoms": "Se–O", "angstrom": 2.88}, "hydrogens_on_no_anion": 0, "oxygens_with_two_or_more_hydrogens": 0, "silicons_with_under_four_anions": 1, "quench_ps": 14.1, "structure_from_learned_potential": {"lattice_angstrom": [[11.46, 0.0, 0.0], [-5.73, 9.924, 0.0], [0.0, 0.0, 26.368]], "sites_fractional": [["Mo", 0.1816, 0.6568, 0.0672], ["Se", 0.8468, 0.3229, 0.0043], ["Se", 0.8479, 0.3242, 0.1301], ["Mo", 0.3486, 0.9893, 0.0684], ["Se", 0.0149, 0.6581, 0.0046], ["Se", 0.0149, 0.6558, 0.1303], ["Mo", 0.1818, 0.1567, 0.0671], ["Se", 0.8475, 0.8225, 0.0063], ["Se", 0.8466, 0.8227, 0.1309], ["Mo", 0.3483, 0.49, 0.0661], ["Se", 0.0135, 0.1573, 0.0057], ["Se", 0.015, 0.158, 0.1298], ["Mo", 0.5143, 0.8228, 0.0675], ["Se", 0.1808, 0.4905, 0.0037], ["Se", 0.1825, 0.49, 0.1288], ["Mo", 0.5159, 0.322, 0.0659], ["Se", 0.1823, 0.9889, 0.0057], ["Se", 0.1815, 0.9913, 0.1308], ["Mo", 0.6806, 0.6561, 0.0676], ["Se", 0.3478, 0.3218, 0.0033], ["Se", 0.3512, 0.3243, 0.128], ["Mo", 0.8469, 0.9895, 0.0681], ["Se", 0.516, 0.6578, 0.0041], ["Se", 0.5128, 0.6553, 0.13], ["Mo", 0.6809, 0.1563, 0.0676], ["Se", 0.3485, 0.8241, 0.0048], ["Se", 0.3479, 0.8219, 0.1305], ["Mo", 0.8485, 0.4902, 0.067], ["Se", 0.5138, 0.153, 0.0047], ["Se", 0.5152, 0.1578, 0.1304], ["Mo", 0.0145, 0.823, 0.0683], ["Se", 0.6823, 0.4906, 0.0037], ["Se", 0.6808, 0.4887, 0.1293], ["Mo", 0.0144, 0.3249, 0.0672], ["Se", 0.6814, 0.9897, 0.0048], ["Se", 0.6799, 0.9895, 0.1307], ["O", 0.0755, 0.6073, 0.8649], ["N", 0.6946, 0.1203, 0.4058], ["N", 0.8329, 0.2534, 0.538], ["Si", 0.2135, 0.1288, 0.7714], ["Si", 0.7067, 0.6722, 0.7513], ["O", 0.0776, 0.0301, 0.5586], ["O", 0.7582, 0.4179, 0.4323], ["Al", 0.8219, 0.3013, 0.4173], ["O", 0.5785, 0.3255, 0.8104], ["Al", 0.8898, 0.3187, 0.7968], ["O", 0.4252, 0.2653, 0.6323], ["O", 0.2991, 0.1526, 0.8214], ["O", 0.1819, 0.9229, 0.4982], ["O", 0.9505, 0.3857, 0.3699], ["O", 0.307, 0.4474, 0.3128], ["O", 0.0678, 0.446, 0.7881], ["Al", 0.6803, 0.081, 0.8233], ["Si", 0.9253, 0.1709, 0.5351], ["Si", 0.0084, 0.8086, 0.7564], ["Si", 0.9684, 0.7658, 0.6347], ["O", 0.8093, 0.523, 0.8644], ["N", 0.1202, 0.8446, 0.6049], ["N", 0.9604, 0.8734, 0.4038], ["Al", 0.0971, 0.4605, 0.4148], ["Si", 0.6944, 0.2273, 0.5748], ["O", 0.7978, 0.3758, 0.7614], ["O", 0.9907, 0.7539, 0.698], ["Al", 0.5879, 0.7007, 0.4296], ["Al", 0.4272, 0.8867, 0.8269], ["N", 0.8172, 0.0139, 0.5554], ["Al", 0.7679, 0.0107, 0.3962], ["O", 0.3241, 0.4634, 0.7734], ["Si", 0.591, 0.2356, 0.2937], ["O", 0.3517, 0.8121, 0.6225], ["Al", 0.6281, 0.7735, 0.8536], ["O", 0.2383, 0.6416, 0.3395], ["O", 0.5208, 0.0662, 0.8049], ["O", 0.1843, 0.3747, 0.4002], ["O", 0.5044, 0.3913, 0.4085], ["Si", 0.659, 0.5261, 0.2837], ["Al", 0.9027, 0.9157, 0.5615], ["N", 0.0538, 0.1994, 0.4905], ["O", 0.8938, 0.544, 0.5211], ["Si", 0.6714, 0.958, 0.5919], ["Si", 0.9561, 0.6431, 0.8504], ["O", 0.2318, 0.317, 0.2284], ["O", 0.0956, 0.2911, 0.5778], ["O", 0.016, 0.5517, 0.283], ["O", 0.8846, 0.6065, 0.6193], ["Si", 0.3831, 0.7187, 0.5873], ["O", 0.5023, 0.6658, 0.3712], ["N", 0.7513, 0.5401, 0.3359], ["N", 0.3088, 0.7074, 0.8023], ["O", 0.7544, 0.2932, 0.2933], ["O", 0.4852, 0.65, 0.4795], ["O", 0.9721, 0.6519, 0.4243], ["O", 0.9606, 0.4986, 0.6879], ["Al", 0.9566, 0.4322, 0.5338], ["Si", 0.1991, 0.4057, 0.2681], ["O", 0.9887, 0.7925, 0.8669], ["Al", 0.1707, 0.3714, 0.7462], ["N", 0.2506, 0.1542, 0.4134], ["N", 0.2664, 0.621, 0.429], ["O", 0.4597, 0.6287, 0.8694], ["Si", 0.4119, 0.187, 0.686], ["N", 0.521, 0.2005, 0.3553], ["Si", 0.1627, 0.9554, 0.5558], ["O", 0.1091, 0.1949, 0.7698], ["O", 0.9309, 0.9887, 0.8285], ["O", 0.7145, 0.6503, 0.4319], ["O", 0.5976, 0.6771, 0.7921], ["O", 0.7677, 0.3424, 0.6189], ["N", 0.8756, 0.8407, 0.6249], ["O", 0.3402, 0.9532, 0.8645], ["Al", 0.9304, 0.0638, 0.7716], ["O", 0.0294, 0.0026, 0.2962], ["O", 0.007, 0.9892, 0.9197], ["O", 0.3124, 0.6953, 0.5301], ["O", 0.8992, 0.9824, 0.7146], ["O", 0.121, 0.9627, 0.7636], ["Si", 0.8379, 0.8098, 0.4492], ["O", 0.5104, 0.086, 0.2685], ["O", 0.5677, 0.251, 0.5542], ["O", 0.3266, 0.0526, 0.5745], ["O", 0.2238, 0.5522, 0.2453], ["O", 0.029, 0.4794, 0.5962], ["O", 0.5581, 0.2628, 0.7128], ["Al", 0.2508, 0.0074, 0.4434], ["O", 0.7535, 0.9, 0.3428], ["Al", 0.3217, 0.5345, 0.3683], ["O", 0.2019, 0.8573, 0.4035], ["N", 0.0165, 0.6675, 0.7845], ["Si", 0.4176, 0.2206, 0.5739], ["N", 0.7167, 0.5329, 0.7397], ["O", 0.4424, 0.9235, 0.3672], ["Al", 0.1547, 0.434, 0.6245], ["Si", 0.0379, 0.7864, 0.3893], ["Al", 0.4083, 0.6149, 0.8014], ["N", 0.5623, 0.3597, 0.267], ["Si", 0.9071, 0.4815, 0.6316], ["Si", 0.4193, 0.2312, 0.3984], ["O", 0.7624, 0.7885, 0.8873], ["O", 0.1288, 0.375, 0.685], ["O", 0.8085, 0.6028, 0.2463], ["Al", 0.4386, 0.9168, 0.2845], ["Al", 0.2946, 0.769, 0.3895], ["Si", 0.1396, 0.6136, 0.8074], ["O", 0.8728, 0.8144, 0.5069], ["Al", 0.113, 0.2023, 0.4224], ["O", 0.2579, 0.4476, 0.5062], ["O", 0.3617, 0.0311, 0.6779], ["O", 0.6216, 0.0703, 0.5918], ["O", 0.7308, 0.8716, 0.4395], ["O", 0.3032, 0.1994, 0.7216], ["O", 0.8591, 0.7729, 0.7758], ["O", 0.4362, 0.0993, 0.4364], ["Si", 0.194, 0.2959, 0.5296], ["N", 0.7816, 0.2589, 0.8548], ["Si", 0.6471, 0.3695, 0.7555], ["Al", 0.4408, 0.1437, 0.8432], ["O", 0.5477, 0.8091, 0.5762], ["O", 0.7139, 0.9468, 0.6494], ["O", 0.2672, 0.8042, 0.2678], ["Al", 0.9272, 0.3678, 0.3031], ["N", 0.5936, 0.9057, 0.8423], ["Al", 0.9358, 0.966, 0.3495], ["O", 0.0391, 0.3202, 0.2815], ["Al", 0.8892, 0.5497, 0.7337], ["O", 0.5259, 0.8343, 0.2822], ["Al", 0.91, 0.6185, 0.3016], ["Si", 0.1893, 0.6465, 0.2802], ["Al", 0.6826, 0.3497, 0.8657], ["Al", 0.6781, 0.4957, 0.3979], ["O", 0.9495, 0.1029, 0.3895], ["O", 0.5363, 0.2345, 0.8967], ["O", 0.3153, 0.5675, 0.6102], ["O", 0.324, 0.2698, 0.5417], ["Si", 0.33, 0.6043, 0.4873], ["Si", 0.9182, 0.8885, 0.8733], ["Si", 0.9026, 0.5265, 0.462], ["Si", 0.7988, 0.8804, 0.6721], ["Al", 0.2949, 0.9212, 0.6284], ["O", 0.6907, 0.7404, 0.7006], ["Si", 0.5327, 0.0807, 0.3912], ["O", 0.6067, 0.6312, 0.2798], ["O", 0.0342, 0.7598, 0.3301], ["N", 0.9738, 0.4239, 0.463], ["O", 0.8364, 0.1475, 0.7814], ["Al", 0.6004, 0.76, 0.3133], ["H", 0.4713, 0.3275, 0.2505], ["H", 0.8127, 0.5969, 0.2098], ["H", 0.0639, 0.0886, 0.2799], ["H", 0.1607, 0.2622, 0.2049], ["H", 0.2525, 0.9078, 0.8798], ["H", 0.4578, 0.5492, 0.8826], ["H", 0.0635, 0.0801, 0.908], ["H", 0.8247, 0.2539, 0.888]]}, "structure_after_r2scan": {"lattice_angstrom": [[11.46, 0.0, 0.0], [-5.73, 9.924, 0.0], [0.0, 0.0, 26.368]], "sites_fractional": [["Mo", 0.2302, 0.6604, 0.0674], ["Se", 0.8962, 0.3263, 0.0043], ["Se", 0.8962, 0.3269, 0.1307], ["Mo", 0.3968, 0.9932, 0.0675], ["Se", 0.0635, 0.6607, 0.0043], ["Se", 0.0633, 0.6595, 0.1307], ["Mo", 0.2307, 0.16, 0.0672], ["Se", 0.895, 0.8241, 0.0055], ["Se", 0.8956, 0.8254, 0.131], ["Mo", 0.3965, 0.4923, 0.0669], ["Se", 0.063, 0.1621, 0.0058], ["Se", 0.0624, 0.1593, 0.1296], ["Mo", 0.5631, 0.8262, 0.0674], ["Se", 0.2297, 0.4937, 0.0039], ["Se", 0.2314, 0.4943, 0.1297], ["Mo", 0.5625, 0.3243, 0.0666], ["Se", 0.2295, 0.9926, 0.0043], ["Se", 0.2302, 0.9937, 0.1306], ["Mo", 0.7289, 0.659, 0.0676], ["Se", 0.3966, 0.3254, 0.0035], ["Se", 0.3978, 0.3263, 0.1297], ["Mo", 0.8952, 0.9916, 0.0676], ["Se", 0.5634, 0.6597, 0.0042], ["Se", 0.5618, 0.6587, 0.1305], ["Mo", 0.7296, 0.1591, 0.0676], ["Se", 0.3967, 0.8268, 0.0042], ["Se", 0.3972, 0.827, 0.1308], ["Mo", 0.8971, 0.4933, 0.0672], ["Se", 0.5633, 0.1579, 0.0039], ["Se", 0.5632, 0.1595, 0.1305], ["Mo", 0.0629, 0.8263, 0.0679], ["Se", 0.7296, 0.4926, 0.004], ["Se", 0.7292, 0.4913, 0.1294], ["Mo", 0.0634, 0.3285, 0.0677], ["Se", 0.73, 0.9926, 0.0041], ["Se", 0.729, 0.9923, 0.1307], ["O", 0.0589, 0.6036, 0.865], ["N", 0.6915, 0.1275, 0.4089], ["N", 0.8235, 0.2534, 0.5378], ["Si", 0.2002, 0.1283, 0.7714], ["Si", 0.6935, 0.6721, 0.7518], ["O", 0.0654, 0.0282, 0.5583], ["O", 0.7507, 0.4229, 0.4329], ["Al", 0.8143, 0.3068, 0.4176], ["O", 0.5638, 0.3236, 0.8106], ["Al", 0.8753, 0.3174, 0.7972], ["O", 0.4131, 0.2632, 0.6323], ["O", 0.2848, 0.1521, 0.8216], ["O", 0.171, 0.9216, 0.4981], ["O", 0.9424, 0.3869, 0.3695], ["O", 0.2974, 0.4501, 0.3136], ["O", 0.0537, 0.4446, 0.7885], ["Al", 0.6654, 0.0791, 0.8234], ["Si", 0.9129, 0.169, 0.5338], ["Si", 0.9955, 0.8078, 0.7565], ["Si", 0.9568, 0.765, 0.6347], ["O", 0.7936, 0.5225, 0.8642], ["N", 0.1086, 0.8432, 0.6049], ["N", 0.9479, 0.871, 0.4021], ["Al", 0.086, 0.4569, 0.4153], ["Si", 0.6844, 0.2269, 0.574], ["O", 0.7843, 0.3759, 0.7619], ["O", 0.9774, 0.7526, 0.698], ["Al", 0.578, 0.705, 0.4287], ["Al", 0.4129, 0.8852, 0.8286], ["N", 0.8055, 0.0123, 0.5544], ["Al", 0.7582, 0.0141, 0.3965], ["O", 0.3107, 0.4639, 0.7754], ["Si", 0.5786, 0.2295, 0.2938], ["O", 0.3418, 0.8127, 0.6213], ["Al", 0.6183, 0.7747, 0.8552], ["O", 0.2315, 0.6517, 0.3382], ["O", 0.5055, 0.0644, 0.8059], ["O", 0.1732, 0.3721, 0.3999], ["O", 0.4949, 0.3872, 0.4061], ["Si", 0.6481, 0.5247, 0.2848], ["Al", 0.8906, 0.9137, 0.5608], ["N", 0.0434, 0.1997, 0.4904], ["O", 0.8854, 0.5462, 0.5219], ["Si", 0.6608, 0.9574, 0.5911], ["Si", 0.941, 0.6414, 0.8503], ["O", 0.2329, 0.3221, 0.2292], ["O", 0.089, 0.2934, 0.5785], ["O", 0.0046, 0.548, 0.2824], ["O", 0.8732, 0.6053, 0.6197], ["Si", 0.3728, 0.7184, 0.5864], ["O", 0.4917, 0.6682, 0.3706], ["N", 0.7423, 0.5395, 0.3364], ["N", 0.295, 0.7066, 0.8038], ["O", 0.7422, 0.2853, 0.2939], ["O", 0.4755, 0.6503, 0.4787], ["O", 0.9666, 0.6563, 0.4253], ["O", 0.947, 0.4966, 0.6886], ["Al", 0.947, 0.433, 0.5341], ["Si", 0.1908, 0.4048, 0.2682], ["O", 0.975, 0.791, 0.8667], ["Al", 0.1586, 0.3725, 0.7474], ["N", 0.2407, 0.1524, 0.413], ["N", 0.2546, 0.6163, 0.4282], ["O", 0.4496, 0.6303, 0.8709], ["Si", 0.3996, 0.1855, 0.6862], ["N", 0.5068, 0.1867, 0.3552], ["Si", 0.1508, 0.9538, 0.5557], ["O", 0.0963, 0.1946, 0.7697], ["O", 0.9165, 0.9872, 0.8279], ["O", 0.7022, 0.6512, 0.4314], ["O", 0.5862, 0.6774, 0.7932], ["O", 0.7572, 0.3412, 0.6185], ["N", 0.8632, 0.8392, 0.6247], ["O", 0.3259, 0.9525, 0.8656], ["Al", 0.9167, 0.0639, 0.7714], ["O", 0.0143, 0.9963, 0.2951], ["O", 0.0069, 0.994, 0.9174], ["O", 0.3024, 0.6947, 0.5291], ["O", 0.8879, 0.9827, 0.7143], ["O", 0.1088, 0.962, 0.7634], ["Si", 0.8276, 0.8096, 0.4481], ["O", 0.4968, 0.0849, 0.2637], ["O", 0.5568, 0.2502, 0.5543], ["O", 0.3149, 0.0514, 0.5746], ["O", 0.213, 0.5497, 0.2452], ["O", 0.0183, 0.4787, 0.5969], ["O", 0.5458, 0.2618, 0.7129], ["Al", 0.2427, 0.008, 0.4438], ["O", 0.7396, 0.9027, 0.3421], ["Al", 0.3115, 0.5361, 0.369], ["O", 0.1941, 0.8603, 0.4026], ["N", 0.0031, 0.6667, 0.7845], ["Si", 0.4064, 0.2193, 0.5738], ["N", 0.7026, 0.5321, 0.7396], ["O", 0.4462, 0.9153, 0.3862], ["Al", 0.1454, 0.4342, 0.6247], ["Si", 0.03, 0.7878, 0.3885], ["Al", 0.3963, 0.616, 0.8031], ["N", 0.5509, 0.3567, 0.2691], ["Si", 0.8958, 0.4804, 0.632], ["Si", 0.4095, 0.2264, 0.3979], ["O", 0.7538, 0.7935, 0.8896], ["O", 0.1209, 0.3781, 0.6857], ["O", 0.7958, 0.5993, 0.2465], ["Al", 0.4245, 0.9126, 0.2651], ["Al", 0.2875, 0.7697, 0.3915], ["Si", 0.126, 0.6122, 0.808], ["O", 0.8626, 0.8136, 0.5059], ["Al", 0.1038, 0.2004, 0.4216], ["O", 0.2492, 0.4468, 0.5057], ["O", 0.3498, 0.0298, 0.6777], ["O", 0.611, 0.0696, 0.5908], ["O", 0.722, 0.8736, 0.4391], ["O", 0.2907, 0.1983, 0.7215], ["O", 0.8464, 0.7718, 0.7758], ["O", 0.4295, 0.1076, 0.439], ["Si", 0.1833, 0.2956, 0.5297], ["N", 0.7671, 0.258, 0.8552], ["Si", 0.6331, 0.3688, 0.756], ["Al", 0.4253, 0.1416, 0.8441], ["O", 0.5373, 0.8082, 0.5754], ["O", 0.7029, 0.9468, 0.6486], ["O", 0.2514, 0.7988, 0.2592], ["Al", 0.9169, 0.3638, 0.3027], ["N", 0.5798, 0.9041, 0.8427], ["Al", 0.9216, 0.9646, 0.3484], ["O", 0.0304, 0.3173, 0.2812], ["Al", 0.8749, 0.549, 0.7337], ["O", 0.5102, 0.8343, 0.2808], ["Al", 0.8998, 0.6162, 0.3012], ["Si", 0.1779, 0.6452, 0.2791], ["Al", 0.6673, 0.3487, 0.8662], ["Al", 0.6678, 0.4967, 0.3982], ["O", 0.9397, 0.1018, 0.3889], ["O", 0.5209, 0.2342, 0.8974], ["O", 0.3054, 0.5679, 0.6097], ["O", 0.3132, 0.2686, 0.5415], ["Si", 0.3198, 0.6027, 0.4865], ["Si", 0.9086, 0.8905, 0.8734], ["Si", 0.8951, 0.5307, 0.4627], ["Si", 0.7873, 0.8801, 0.6719], ["Al", 0.2835, 0.9204, 0.6281], ["O", 0.6786, 0.7417, 0.7012], ["Si", 0.5263, 0.078, 0.3963], ["O", 0.5974, 0.6318, 0.2812], ["O", 0.0257, 0.7567, 0.3297], ["N", 0.964, 0.4266, 0.4633], ["O", 0.8221, 0.1468, 0.7812], ["Al", 0.5871, 0.7613, 0.3127], ["H", 0.4623, 0.3255, 0.2506], ["H", 0.7945, 0.5755, 0.2109], ["H", 0.0388, 0.075, 0.275], ["H", 0.1663, 0.265, 0.2046], ["H", 0.2421, 0.9084, 0.8839], ["H", 0.4432, 0.5506, 0.886], ["H", 0.065, 0.0837, 0.9049], ["H", 0.8098, 0.252, 0.8883]]}, "definitions": "The barrier for holes is the channel's valence edge less the insulator's, and that for electrons is the insulator's conduction edge less the channel's. By our own rule, the glass's valence edge passes over one filled level for every 20 anions, which in oxides usually puts it 0.2 to 0.7 eV under the highest, and with nitrogen can put it further. Its conduction edge passes over up to as many empty levels that are spread over fewer than ten atoms.", "run_times": ["r²SCAN and HSE06 on the channel in our DFT code, 2 runs (3 to 12 atoms): 10 to 58 s each on 16 vCPUs (AMD EPYC).", "melt, quench and vibrations of the glass with PET-MAD, 6 runs (124 atoms): 2,225 to 3,241 s each on 4 vCPUs (AMD EPYC).", "r²SCAN relaxation of the glass in our DFT code, 6 runs (124 atoms): 115 to 308 s each on 16 vCPUs (AMD EPYC, Intel Xeon).", "levels of the glass in our DFT code, once with HSE06 and twice with dielectric-dependent PBE0, 6 runs (124 atoms): 202 to 381 s each on 16 vCPUs (AMD EPYC, Intel Xeon).", "melt and quench of the film with PET-MAD, 16 runs (157 atoms): 2,456 to 3,215 s each on 4 vCPUs (AMD EPYC).", "relaxation of the sheet on the film with PET-MAD and D3, 16 runs (193 atoms): 375 to 791 s each on 4 vCPUs (AMD EPYC).", "r²SCAN+rVV10 relaxation of the stack in our DFT code, 16 runs (193 atoms): 83 to 189 s each on 16 vCPUs (AMD EPYC, Intel Xeon)."]}